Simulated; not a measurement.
{"material": "amorphous SiO₂/largely crystalline HfO₂ with an oxide layer of 75% Ge and 25% Ba", "family": "dipole layers between amorphous silica and largely crystalline hafnia", "design": {"dopant": "Ba", "codopant": "Ge", "share": 75}, "added_cations_1e14_per_cm2": {"Ba": 1.81, "Ge": 5.44}, "method": "Learned potentials made this structure. NEP89 quenched the two films, and PET-MAD relaxed them, and then, with every mass set to 25 u, melted the middle of the stack at 5000 K, held it at 3200 K for 4.5 ps, cooled it to 1400 K in 9 ps and then to 100 K, and relaxed it. r²SCAN at 500 eV (PAW, Γ point, dipole correction) then relaxed it for up to 12 steps, towards 0.12 eV/Å. Atoms tagged 0 stayed where the potentials put them, and those tagged 2 moved as one body. The undoped stacks' and crystalline oxides' values were calculated beforehand in the DFT code, with the same PAW files. A threshold shift is the vacuum step of a blank, which is the same stack with a layer of HfO₂, less this stack's.", "check_against_measurements": "This method missed its check: for six elements, differences between mean shifts were 0.32 V off, where 0.25 was allowed and predicting no change gives 0.44. That supports a large change's direction, and not its size. The other quantities are unchecked. No measured shift was compared for Ba. No measured shift was compared for Ge.", "limits": "There is no silicon channel, gate metal or fixed charge, and the layer was put at the interface by hand. The potentials have no explicit long-range electrostatics. PET-MAD's energies favour large dipoles more than r²SCAN's do, so it probably exaggerates differences between layers. The slab's free faces can set its gap. The melt's height is fixed by an assumed volume for each oxide, which the added thickness mostly repeats.", "note": "This is one small glass. Its step scatters from glass to glass by 0.6 to 1.2 V, depending on the layer, so only the mean of many is a prediction. A state's shares are as the DFT code divides it among the atoms, and another division would give other shares.", "zero_of_the_shifts": "The blank only adds HfO₂ to HfO₂, which should shift nothing, yet its vacuum step lies 0.26 ± 0.05 V from that of the stack with no layer, for an unknown cause. So the zero of these shifts is unsure by about that much, and those from the blank were mostly more negative than the measured ones.", "threshold_shift_of_all_cells_V": {"mean": -0.513, "standard_error": 0.077, "cells": 126, "mean_from_the_stack_with_no_layer": -0.243}, "r2SCAN": {"vacuum_step_hafnia_less_silica_eV": -0.946, "slab_gap_eV": 3.94, "highest_filled_state_shares": {"O": 0.94, "Si": 0.0, "Hf": 0.05, "Ge": 0.0, "Ba": 0.0}, "lowest_empty_state_shares": {"O": 0.62, "Si": 0.06, "Hf": 0.06, "Ge": 0.22, "Ba": 0.04}, "threshold_shift_V": -1.439, "largest_force_left_eV_per_angstrom": 0.032, "dopants": {"Ba": {"effective_coordination_number": 5.21, "oxygen_bond_angstrom": 2.733, "share_of_its_oxygens_on_Si": 0.67, "share_of_its_oxygens_on_Hf": 0.42}, "Ge": {"effective_coordination_number": 3.97, "oxygen_bond_angstrom": 1.754, "share_of_its_oxygens_on_Si": 0.4, "share_of_its_oxygens_on_Hf": 0.4}}, "Si_O_Si_bridges": 41, "oxygens_on_one_Si": 14, "O_O_bonds": 0}, "structure_from_the_learned_potentials": {"cell_angstrom": [10.5, 10.5, 29.0], "elements": "O Si Si Si O O O Si O O O Si Si O Si O Si Si Si O Si O O Si O O O Si Si O O O O O Si O O Si O O Si O O O O Si O O Si O O O O Si O Si O O O Si Si O O Si O O O O O O O O Hf O O Hf O O O O Hf O O Hf Hf O Hf O O O Hf O Hf O O O O O Hf O Hf O O O Hf O O Hf O O Hf Hf O O Hf O O O O Hf Hf O O O O Hf O Hf O O Hf O O O Hf O O O Hf O Hf O O Hf Ge O Ge O Ge O Ba O O Ba O O Ge O Ge O O O O O Ge O", "tags": "1110001111100100011011100101100111000101100000110010101100000111001000012121221112122112221111122121211122121111212222112211112222121122222211211111111111111111111111", "positions_angstrom": [[1.935, 5.369, 11.177], [3.466, 4.764, 11.085], [6.748, 6.893, 8.935], [1.159, 3.825, 5.841], [6.919, 7.622, 5.856], [6.469, 1.469, 6.078], [9.948, 4.347, 9.815], [1.252, 5.799, 12.617], [0.185, 9.949, 13.009], [1.662, 8.371, 15.235], [3.854, 8.647, 10.846], [8.874, 3.632, 6.166], [10.361, 4.846, 8.341], [9.251, 8.474, 14.656], [3.841, 4.795, 5.644], [1.033, 4.197, 7.427], [7.846, 0.888, 6.755], [8.195, 1.157, 9.849], [3.306, 9.982, 10.104], [4.77, 3.497, 5.245], [8.346, 4.282, 10.208], [9.841, 0.85, 9.908], [2.868, 3.236, 14.756], [8.081, 8.376, 6.74], [1.217, 0.791, 8.077], [0.242, 4.648, 13.103], [1.856, 8.238, 7.258], [3.713, 1.914, 15.031], [0.507, 10.476, 9.252], [8.982, 2.022, 6.459], [10.392, 9.069, 8.71], [9.719, 2.048, 12.437], [6.164, 7.574, 10.254], [3.511, 3.384, 11.992], [2.26, 1.358, 6.975], [3.602, 4.779, 7.244], [3.718, 9.927, 8.468], [0.256, 1.081, 13.272], [2.317, 4.683, 5.052], [7.867, 2.782, 9.869], [3.254, 1.78, 12.22], [7.567, 8.204, 8.3], [1.594, 2.268, 5.826], [10.159, 4.002, 5.214], [4.715, 6.122, 5.323], [6.066, 3.047, 6.129], [4.423, 6.039, 11.424], [7.523, 0.289, 10.979], [0.318, 7.854, 7.734], [0.245, 6.421, 8.507], [1.685, 10.004, 10.259], [8.157, 9.908, 6.199], [4.145, 1.32, 13.542], [4.162, 3.597, 8.186], [1.73, 1.514, 12.716], [4.992, 7.589, 11.404], [7.372, 3.883, 5.604], [3.384, 2.216, 7.787], [7.768, 0.681, 8.341], [3.17, 9.232, 7.092], [5.41, 7.195, 6.333], [3.941, 4.148, 9.664], [7.561, 5.569, 9.498], [3.229, 0.166, 17.136], [5.585, 6.609, 7.848], [2.811, 0.039, 6.198], [3.721, 0.856, 10.942], [9.612, 7.793, 6.613], [8.996, 4.578, 7.489], [4.389, 8.449, 6.401], [5.712, 3.369, 7.7], [5.109, 4.929, 14.101], [4.226, 0.028, 23.519], [1.837, 10.411, 18.046], [5.698, 0.029, 22.134], [3.16, 7.445, 16.409], [2.933, 8.785, 23.891], [8.218, 7.027, 21.94], [5.005, 1.873, 15.967], [9.508, 5.23, 19.603], [3.05, 10.4, 19.92], [8.222, 3.528, 21.941], [9.705, 1.98, 19.882], [4.226, 3.528, 23.522], [6.81, 5.281, 22.426], [7.068, 8.825, 20.192], [2.986, 3.702, 19.752], [5.693, 7.029, 22.132], [0.127, 1.778, 23.942], [0.126, 8.78, 23.945], [8.442, 3.566, 19.864], [1.945, 7.508, 18.085], [0.533, 1.803, 18.418], [7.078, 8.751, 16.587], [1.852, 5.372, 20.291], [2.973, 0.029, 21.934], [5.374, 8.777, 23.947], [1.74, 8.868, 20.247], [9.478, 3.528, 23.522], [7.048, 6.88, 18.431], [1.56, 5.283, 22.42], [4.338, 8.871, 19.79], [4.882, 7.365, 15.296], [9.598, 7.58, 17.326], [1.563, 1.78, 22.419], [0.442, 7.032, 22.129], [7.552, 1.483, 16.208], [6.813, 1.778, 22.427], [7.268, 3.521, 18.26], [4.079, 0.866, 18.34], [5.938, 8.611, 18.402], [8.453, 6.838, 19.857], [5.698, 3.529, 22.135], [6.676, 0.12, 18.418], [1.562, 8.781, 22.418], [0.447, 0.03, 22.129], [0.124, 5.28, 23.945], [5.371, 5.28, 23.948], [4.109, 9.362, 16.792], [6.068, 1.954, 17.707], [9.476, 7.029, 23.522], [8.224, 0.022, 21.942], [7.023, 5.199, 20.348], [4.511, 7.021, 18.083], [4.764, 3.284, 18.733], [8.243, 0.099, 19.78], [2.971, 3.531, 21.938], [9.481, 0.026, 23.521], [8.184, 5.281, 23.896], [8.187, 1.781, 23.897], [0.311, 8.753, 18.457], [2.931, 5.285, 23.891], [7.162, 1.765, 20.33], [9.766, 10.49, 18.311], [6.811, 8.779, 22.425], [2.966, 7.038, 21.936], [0.445, 3.531, 22.13], [2.934, 1.782, 23.891], [4.223, 7.031, 23.52], [5.374, 1.778, 23.948], [3.094, 7.018, 19.749], [4.275, 5.391, 19.963], [8.184, 8.778, 23.898], [5.767, 5.136, 18.607], [9.305, 3.675, 12.989], [8.269, 4.496, 11.826], [3.442, 4.864, 14.677], [8.602, 3.528, 14.564], [0.418, 8.499, 14.046], [5.783, 8.149, 12.658], [8.326, 8.612, 11.612], [2.99, 5.513, 16.207], [7.645, 6.432, 15.111], [5.848, 9.807, 14.58], [2.691, 0.882, 15.796], [2.509, 5.891, 13.616], [5.955, 5.967, 15.28], [0.5, 7.271, 12.717], [9.023, 2.22, 15.707], [9.931, 2.721, 17.091], [2.034, 1.71, 20.271], [9.604, 8.504, 19.959], [10.312, 1.289, 14.827], [1.838, 3.262, 18.253], [8.395, 7.74, 16.064], [5.794, 4.946, 16.647]]}, "structure_after_r2SCAN": {"cell_angstrom": [10.5, 10.5, 29.0], "elements": "O Si Si Si O O O Si O O O Si Si O Si O Si Si Si O Si O O Si O O O Si Si O O O O O Si O O Si O O Si O O O O Si O O Si O O O O Si O Si O O O Si Si O O Si O O O O O O O O Hf O O Hf O O O O Hf O O Hf Hf O Hf O O O Hf O Hf O O O O O Hf O Hf O O O Hf O O Hf O O Hf Hf O O Hf O O O O Hf Hf O O O O Hf O Hf O O Hf O O O Hf O O O Hf O Hf O O Hf Ge O Ge O Ge O Ba O O Ba O O Ge O Ge O O O O O Ge O", "tags": "1110001111100100011011100101100111000101100000110010101100000111001000012121221112122112221111122121211122121111212222112211112222121122222211211111111111111111111111", "positions_angstrom": [[1.965, 5.44, 11.073], [3.493, 4.83, 11.044], [6.75, 6.896, 8.929], [1.159, 3.825, 5.841], [6.919, 7.622, 5.856], [6.469, 1.469, 6.078], [9.951, 4.346, 9.811], [1.311, 5.888, 12.521], [0.233, 10.043, 12.896], [1.813, 8.517, 15.072], [3.894, 8.705, 10.87], [8.874, 3.632, 6.166], [10.361, 4.846, 8.341], [9.37, 8.556, 14.55], [3.841, 4.795, 5.644], [1.033, 4.197, 7.427], [7.846, 0.888, 6.755], [8.198, 1.156, 9.852], [3.323, 10.011, 10.101], [4.77, 3.497, 5.245], [8.344, 4.286, 10.195], [9.842, 0.844, 9.9], [2.995, 3.384, 14.695], [8.081, 8.376, 6.74], [1.217, 0.791, 8.077], [0.282, 4.76, 13.012], [1.856, 8.238, 7.258], [3.833, 2.058, 14.954], [0.514, 10.473, 9.255], [8.982, 2.022, 6.459], [10.392, 9.069, 8.71], [9.784, 2.141, 12.358], [6.184, 7.606, 10.232], [3.534, 3.459, 11.951], [2.26, 1.358, 6.975], [3.602, 4.779, 7.244], [3.718, 9.927, 8.468], [0.307, 1.163, 13.193], [2.317, 4.683, 5.052], [7.877, 2.782, 9.864], [3.303, 1.856, 12.166], [7.567, 8.204, 8.3], [1.594, 2.268, 5.826], [10.159, 4.002, 5.214], [4.715, 6.122, 5.323], [6.066, 3.047, 6.129], [4.455, 6.096, 11.378], [7.535, 0.297, 10.997], [0.318, 7.854, 7.734], [0.245, 6.421, 8.507], [1.701, 10.008, 10.252], [8.157, 9.908, 6.199], [4.227, 1.428, 13.47], [4.162, 3.597, 8.186], [1.79, 1.591, 12.675], [5.035, 7.637, 11.399], [7.372, 3.883, 5.604], [3.384, 2.216, 7.787], [7.768, 0.681, 8.341], [3.17, 9.232, 7.092], [5.41, 7.195, 6.333], [3.977, 4.175, 9.647], [7.564, 5.574, 9.48], [3.381, 0.337, 17.044], [5.585, 6.609, 7.848], [2.811, 0.039, 6.198], [3.736, 0.914, 10.888], [9.612, 7.793, 6.613], [8.996, 4.578, 7.489], [4.389, 8.449, 6.401], [5.712, 3.369, 7.7], [5.209, 5.089, 13.999], [4.405, 0.196, 23.411], [2.0, 10.563, 17.956], [5.878, 0.198, 22.026], [3.298, 7.626, 16.306], [3.113, 8.954, 23.783], [8.398, 7.196, 21.832], [5.136, 2.004, 15.87], [9.665, 5.398, 19.488], [3.222, 10.553, 19.823], [8.401, 3.697, 21.833], [9.868, 2.16, 19.772], [4.406, 3.697, 23.414], [6.99, 5.45, 22.318], [7.24, 8.971, 20.077], [3.139, 3.865, 19.644], [5.873, 7.198, 22.024], [0.306, 1.946, 23.834], [0.306, 8.948, 23.837], [8.602, 3.741, 19.752], [2.097, 7.68, 17.979], [0.71, 1.955, 18.327], [7.23, 8.915, 16.47], [2.018, 5.544, 20.17], [3.152, 0.198, 21.826], [5.553, 8.946, 23.839], [1.904, 9.039, 20.143], [9.657, 3.697, 23.414], [7.202, 7.036, 18.299], [1.739, 5.451, 22.312], [4.502, 9.034, 19.684], [5.028, 7.516, 15.224], [9.743, 7.743, 17.232], [1.743, 1.949, 22.311], [0.622, 7.2, 22.021], [7.68, 1.608, 16.154], [6.993, 1.947, 22.319], [7.414, 3.683, 18.154], [4.239, 1.03, 18.242], [6.095, 8.768, 18.29], [8.604, 7.002, 19.744], [5.877, 3.698, 22.027], [6.827, 0.267, 18.328], [1.742, 8.95, 22.31], [0.626, 0.199, 22.02], [0.304, 5.448, 23.837], [5.551, 5.448, 23.84], [4.261, 9.539, 16.68], [6.21, 2.107, 17.625], [9.655, 7.198, 23.414], [8.404, 0.191, 21.834], [7.19, 5.369, 20.235], [4.652, 7.187, 17.975], [4.91, 3.447, 18.644], [8.401, 0.267, 19.673], [3.15, 3.7, 21.83], [9.66, 0.195, 23.413], [8.364, 5.45, 23.788], [8.366, 1.95, 23.789], [0.464, 8.912, 18.365], [3.11, 5.453, 23.783], [7.314, 1.933, 20.211], [9.926, 10.65, 18.225], [6.991, 8.948, 22.317], [3.146, 7.207, 21.828], [0.625, 3.7, 22.022], [3.114, 1.95, 23.782], [4.402, 7.199, 23.412], [5.554, 1.947, 23.84], [3.251, 7.176, 19.639], [4.443, 5.561, 19.86], [8.364, 8.947, 23.79], [5.92, 5.297, 18.503], [9.368, 3.759, 12.932], [8.273, 4.542, 11.803], [3.549, 5.016, 14.592], [8.695, 3.632, 14.514], [0.528, 8.605, 13.928], [5.871, 8.186, 12.629], [8.382, 8.588, 11.579], [3.074, 5.707, 16.092], [7.776, 6.536, 15.053], [6.028, 9.986, 14.464], [2.799, 1.048, 15.722], [2.586, 5.965, 13.489], [6.072, 6.1, 15.191], [0.581, 7.369, 12.606], [9.149, 2.339, 15.651], [10.094, 2.855, 16.995], [2.194, 1.875, 20.162], [9.778, 8.648, 19.868], [10.368, 1.35, 14.748], [2.007, 3.415, 18.138], [8.525, 7.859, 15.982], [5.878, 5.062, 16.542]]}, "run_times": ["melt and quench of 2 cells with the learned potential PET-MAD, 64 runs (166 atoms): 2,185 to 6,612 s each on 4 vCPUs (AMD EPYC, Intel Xeon).", "r²SCAN relaxation, 128 runs (166 atoms): 106 to 1,053 s each on 16 vCPUs (AMD EPYC, Intel Xeon).", "HSE06 single point, 4 runs (166 atoms): 388 to 528 s each on 16 vCPUs (AMD EPYC)."]}